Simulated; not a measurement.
{"formula": "NaLiMnTe2", "space_group": "P3m1", "property": "electric field gradients and quadrupole couplings", "method": {"name": "r²SCAN+rVV10", "program": "dft", "known_error": "In our tests on 74 crystals, none a known magnet or with a U, 83 quadrupole couplings lay typically 10% from the measured ones, but small ones can be far off, and in four salts with nearly degenerate d orbitals Fe's Mössbauer splittings were mostly 1.6 to 3 times too large."}, "notes": ["The gradients are for atoms at rest. Vzz is the tensor's principal value of largest size. A coupling is the size of eQVzz/h, for the isotope's tabulated quadrupole moment Q (Stone, IAEA, INDC(NDS)-0833, 2021). A site's number counts its element's sites in the structure's order.", "Spin–orbit coupling is left out, which can move the gradients at and beside Te. In our tests it moved some heavy elements' by next to nothing, and Bi's in Bi₂Se₃ by over half.", "The gradients are those of the magnetic state, whose order, uneven filling of the orbitals or slight distortion can give a site a gradient or an asymmetry that the structure's symmetry forbids. Where it makes a site's atoms differ, the largest is given. An NQR line leaves out the hyperfine field of that order, which would split it.", "The remaining notes are on the crystal's structure and ground state.", "A non-collinear magnetic order, of which none was calculated, may be lower.", "Without a U, the gap in r²SCAN+rVV10 of a compound with moments on an open d shell can be several times too narrow.", "With spin–orbit coupling a gap in r²SCAN+rVV10 is usually too narrow, so it needn't be nearer the real one than the gap without.", "r²SCAN+rVV10 can choose the wrong magnetic order, or give one to a crystal that really has none."], "structure": {"cell": {"a": 4.523, "c": 7.513}, "sites": [["Na", "1a", 0, 0, 0], ["Li", "1b", "1/3", "2/3", 0.3365], ["Mn", "1c", "2/3", "1/3", 0.5923], ["Te", "1b", "1/3", "2/3", 0.7204], ["Te", "1c", "2/3", "1/3", 0.2347]], "relaxed_in": "r²SCAN+rVV10", "starting_structure": "a calculated one, made by putting other elements into a structure from the Materials Project or the Crystallography Open Database and relaxing it with the learned potential PET-OMat"}, "values": {"sites": {"Na": {"Vzz_1e21_V_per_m2": 0.032, "asymmetry": 0.04, "Vzz_axis": "at 50° to its shortest bond (to Te)", "isotope": "23Na", "quadrupole_coupling_size_MHz": 0.08, "highest_NQR_line_MHz": 0.04}, "Li": {"Vzz_1e21_V_per_m2": 0.069, "asymmetry": 0.0, "isotope": "7Li", "quadrupole_coupling_size_MHz": 0.067, "highest_NQR_line_MHz": 0.033}, "Mn": {"Vzz_1e21_V_per_m2": -2.24, "asymmetry": 0.17, "isotope": "55Mn", "quadrupole_coupling_size_MHz": 17.8, "highest_NQR_line_MHz": 5.33}, "Te1": {"Vzz_1e21_V_per_m2": -8.96, "asymmetry": 0.06}, "Te2": {"Vzz_1e21_V_per_m2": 12.3, "asymmetry": 0.01}}}, "ground_state": {"method": "r²SCAN+rVV10", "program": "dft", "energy_above_hull_meV_per_atom": 0, "magnetic_order": "antiferromagnetic"}, "run_times": {"this_property": ["r²SCAN+rVV10 single point with electric field gradients (10 atoms, 144 k-points, spin-polarised): 29 s on 16 vCPUs (Intel Xeon)."]}}